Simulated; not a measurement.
{"formula": "Sr3Mg2Ag7", "space_group": "R-3m", "property": "optical response and colour of a metal", "method": {"name": "r²SCAN", "program": "dft", "known_error": "In our tests on 21 metals, its reflectance near 633 nm missed the measured one by 4 percentage points in the median, but by 19 to 28 in copper, TiN and AuAl₂, and in an earlier test by 38 in VN."}, "notes": ["The spectrum is that of independent particles, without local fields or spin–orbit coupling. The free electrons' damping isn't calculated, but taken as 0.1 eV. The transitions between bands are smeared by 0.1 eV, and their lifetimes, which would smooth peaks and dips, are left out.", "A reflectance is a flat surface's at normal incidence, and the colour is that of its mirror reflection in daylight. They and ε are means over polarisations. The film is free-standing and has that mean ε, and the sunlight is AM1.5G. The sphere is far smaller than the wavelength, and a value for a range is a mean over photon energy.", "r²SCAN puts the filled d bands of Ag too high, so any transitions from them begin too low, in a true metal by some tenths of an eV.", "The lowest plasmon is taken as the first energy at which ε₁ rises through zero with an ε₂ under 2, or under 5 if that zero is sharp. The strongest peak of energy loss can lie far higher. Over 8 eV ε₁ often grazes zero, so the plasmon can be many eV wide, and another zero could have counted. Its energy hasn't been tested against measurement."], "structure": {"cell": {"a": 5.949, "c": 27.469}, "sites": [["Sr", "3a", 0, 0, 0], ["Sr", "6c", 0, 0, 0.1411], ["Mg", "6c", 0, 0, 0.3321], ["Ag", "3b", 0, 0, 0.5], ["Ag", "18h", 0.1663, 0.8337, 0.415]], "relaxed_in": "r²SCAN", "starting_structure": "a calculated one from the Alexandria database"}, "values": {"unscreened_plasma_energy_of_free_electrons_eV": 4.31, "least_unscreened_plasma_energy_over_polarisations_eV": 3.85, "polarisation_of_plasmon_and_onset": "along c", "lowest_plasmon_eV": 8.31, "interband_onset_eV": null, "reflectance_percent": {"450 nm": 75, "550 nm": 79, "633 nm": 82, "650 nm": 82}, "permittivity_at_633_nm": {"ε1": -14, "ε2": 6.6}, "interband_ε2": {"0.5 eV": 152, "0.75 eV": 78, "1 eV": 37, "1.25 eV": 18, "1.5 eV": 11, "2 eV": 6.0, "3 eV": 2.1, "5 eV": 4.0}, "plasmonic_quality_−ε1/ε2_at_633_nm": 2.2, "colour_CIELAB": {"L*": 91, "a*": 0, "b*": 3, "C*": 3}, "sunlight_absorbed_by_an_opaque_piece_percent": 19, "daylight_through_a_10_nm_film_percent": 48, "width_of_hyperbolic_range_eV": 0.0, "absorption_of_a_small_sphere_in_water_um2_per_um3": {"400 to 700 nm": 46, "700 to 1350 nm": 2.5}, "mean_interband_ε2_from_800_to_2500_nm": 49}, "ground_state": {"method": "r²SCAN", "program": "dft", "energy_above_hull_meV_per_atom": 48, "magnetic_order": "none"}, "notes_on_the_results": {"notes": ["The free electrons' plasma energy is 4.31 eV (3.9 across c and 5.1 along c). The plasmon is given for light polarised along c, where the crystal conducts best. That polarisation's ε₁ first rises through zero at 4.18 eV, but with an ε₂ of 2.9 that is too damped to count as a plasmon. With such a loss a zero counts only if its width is under a fifth of its energy, and this one's width is 2.01 eV. The lowest zero that is sharp, or has little loss, is the plasmon at 8.31 eV.", "Up to 8 eV, the mean ε₂ of the transitions between bands has a local peak of 4.0 at 5.0 eV. For light polarised along c, the ε₂ of the transitions between bands is already over 1 at 0.3 eV, the lowest energy that is looked at, so no onset is given. A clear window, in which it stays under 1 just above the plasmon, is looked for only where the plasmon lies under 5 eV.", "At 633 nm, depending on the polarisation, it reflects 81% across c and 83% along c, a contrast of 3 points by the unrounded values.", "Between 0.5 and 5 eV, a small sphere of it in water absorbs with its most prominent peak at 3.12 eV, where its cross-section for each volume is 164 μm² per μm³ and ε is −3.2 + 1.7i for the polarisation that absorbs most. The sphere's plasmon needs ε₁ near −3.5 and a small ε₂.", "From 4.06 eV to 4.18 eV, ε₁ is negative for one polarisation and positive for another, and that is the widest of several such stretches. But to count as hyperbolic it has to be larger in size than ε₂ in both, and no such range is 0.05 eV wide. Within that stretch it comes nearest at 4.12 eV, where ε is 0.12 + 3.0i across c and −0.20 + 2.9i along c."]}, "run_times": {"this_property": ["r²SCAN single point with independent-particle optics (12 atoms, 256 k-points, 187 bands, k·p interpolation between the k-points): 3.1 min on 4 vCPUs (Intel Xeon)."]}}